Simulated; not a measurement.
{"formula": "CuGa3As2Se2", "space_group": "P-4m2", "property": "point defect", "of": {"defect": "As on Se's site"}, "method": {"name": "r²SCAN supercell at one k-point, searched from several starting structures in PBEsol, corrected for its size, and set against HSE06's band edges", "program": "VASP 6.6.1, with our DFT code for the band edges and the permittivity, and pydefect 0.10.1 for the correction", "known_error": "This sort of defect wasn't checked systematically, but donors' levels deeper than 0.1 eV were 0.4 eV from measured ones on average, and anion vacancies' 0.6 eV; formation energies were 0.5 eV off for Schottky and Frenkel pairs, nearly all in halides, and a like calculation of neutral oxygen vacancies was 0.8 eV off."}, "notes": ["Only the nearest neighbours are listed, so longer bonds may be left out.", "The remaining notes are on the crystal's structure and ground state.", "r²SCAN puts Cu's and Ag's filled d levels too high, so such a compound's gap is typically 0.6 to 1.1 eV too narrow, and can close."], "caution": "Some of these results are doubtful; see the notes after them.", "structure": {"cell": {"a": 3.976, "c": 11.282}, "sites": [["Cu", "1a", 0, 0, 0], ["Ga", "1d", 0, 0, 0.5], ["Ga", "2f", 0.5, 0.5, 0.2484], ["As", "2g", 0, 0.5, 0.3737], ["Se", "2g", 0, 0.5, 0.8801]], "relaxed_in": "r²SCAN", "starting_structure": "a calculated one, made by putting other elements into a structure from the Materials Project or the Crystallography Open Database and relaxing it with the learned potential PET-OMat"}, "values": {"host_band_gap_eV": 0.97, "stable_charges": [0, -1], "further_charges_may_be_stable": true, "transition_levels": [{"charges": "0/-1", "above_valence_band_eV": null, "below_conduction_band_eV": null}], "formation_energy_with_fermi_level_at_valence_band_top_eV": {"0": null, "-1": 1.02}, "formation_energy_with_fermi_level_in_mid_gap_eV": 0.54, "growth_for_these_energies": {"favours_the_defect": "most", "chemical_potentials_from_elements_at_0_K_eV": {"As": 0.0, "Se": -0.7}, "in_equilibrium_with": ["the phases into which the crystal would decompose, in its place", "elemental As", "elemental Cu", "solid GaAs from the Materials Project"]}, "opposite_growth": {"chemical_potentials_from_elements_at_0_K_eV": {"As": -0.27, "Se": -0.75}, "in_equilibrium_with": ["the phases into which the crystal would decompose, in its place", "solid CuGaSe₂ from the Materials Project", "solid GaSe from the Materials Project"], "adds_to_formation_energy_eV": 0.22}}, "ground_state": {"method": "r²SCAN", "program": "our DFT code", "energy_above_hull_meV_per_atom": 9, "magnetic_order": "none"}, "notes_on_the_results": {"notes": ["Charges from +1 to −1 were calculated, in a supercell of 64 atoms whose images lie 11.2 Å apart. There, at one mean-value k-point, away from Γ, VASP relaxed six defect structures with PBEsol, and then, with r²SCAN, the best at each charge that the defect held. A relaxation stops, often at its first step in the second functional, once it is predicted to gain under 4 meV more in the first or 8 meV in the second, and that gain is counted. One that runs out of steps may have up to 50 meV left. The size correction (after Kumagai and Oba) uses a static permittivity of 11.5 to 12.3 by axis, from our DFT code's perturbation theory with r²SCAN. That functional gives this crystal a direct gap of only 0.30 eV, so the permittivity is a rough one, from a coarse k-mesh that avoids the points of high symmetry.", "Aligned by the mean electrostatic potential, HSE06's valence-band top lies 0.48 eV below r²SCAN's, and its conduction-band bottom 0.21 eV above r²SCAN's, whose gap is 0.29 eV with the supercell's settings. Unless it is said below, a deep level stays put while those edges move, so its depth changes by that edge's shift.", "The level (0/−1) isn't settled: at a charge of 0, the search for a trapped hole found only one that has at most a quarter of its orbital on any one atom, and whose depth this method can't give. Such a carrier can still be a small polaron that one atom shares with its neighbours. By r²SCAN or r²SCAN+rVV10, with the self-interaction taken out, most that we examined had over two thirds of their orbital on seven atoms. It isn't known whether the defect can turn positive.", "At a charge of −1, it has 2 Cu at 2.33 Å and 2 Ga at 2.40 Å, where Se had 2 Cu at 2.40 Å and 2 Ga at 2.46 Å.", "These energies put the crystal 9 meV per atom above its competing phases of other formulas, which is within the functional's error, so it is taken as level with them, which narrows the chemical potentials' range or fixes them.", "These further numbers aren't settled. At a charge of 0 the search for a trapped hole found one that is bound by 0.50 eV, but only 20% of it lies on its leading atom. The distortion that traps the hole costs 0.10 eV, so that its light would peak at 0.37 eV.", "These numbers aren't settled, and are only for information. With the Fermi level at the valence-band top, the formation energy came out at 0.97 eV or less at a charge of 0. A bound isn't a run's energy, but that of the next charge with a weakly bound carrier added."]}, "run_times": {"this_property": ["Our DFT code, r²SCAN single point (8 atoms, 50 k-points): 9 s on 4 vCPUs (AMD EPYC).", "Our DFT code, HSE06 single point with band energies, 2 runs (8 atoms, 147 k-points): 71 s (bands at 2 k-points) and 2.4 min (bands at 5 k-points) on 16 vCPUs (AMD EPYC).", "Our DFT code, HSE06 single point (8 atoms, 147 k-points): 47 s on 16 vCPUs (AMD EPYC).", "Our DFT code, r²SCAN single point with band energies (8 atoms, 150 k-points, bands at 4 k-points): 14 s on 4 vCPUs (AMD EPYC).", "Our DFT code, r²SCAN DFPT permittivity and Born charges with their ground state (8 atoms, 50 k-points): 4.5 min on 4 vCPUs (AMD EPYC).", "Our DFT code, r²SCAN DFPT Γ-point phonons with their ground state (8 atoms, 50 k-points): 24 min on 4 vCPUs (AMD EPYC).", "pydefect, finite-size charge corrections, 9 runs: 2 to 3 s each on 4 vCPUs (AMD EPYC), summing to 21 s.", "Its runs, timed or not, include those on the perfect crystal, and any on an element, but not those behind its hull of competing phases."]}}